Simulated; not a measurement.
{"formula": "Ru3Rh", "space_group": "Pmm2", "property": "plasma frequency and Fermi velocity", "method": {"name": "r²SCAN", "program": "The DFT code and BoltzTraP2 26.3.1", "known_error": "In our tests on 28 metals, its plasma frequencies missed the measured ones by 13% in the median and were mostly too high, most of all in the magnets Fe and FeSn, at 1.7 and 2.6 times the measured."}, "notes": ["BoltzTraP2 interpolated the bands from 594 irreducible k-points. The sums over the Fermi surface are at 300 K, without spin–orbit coupling. The plasma frequency is Drude's, unscreened. All electrons are taken to have one mean free path λ, which isn't calculated. Correlations that make electrons heavier are left out."], "values": {"plasma_frequency_eV": 7.51, "rms_fermi_velocity_1e5_m_per_s": 5.83, "resistivity_times_mean_free_path_1e-16_ohm_m2": 5.37, "lowest_plasma_frequency_eV": 7.28, "highest_plasma_frequency_eV": 7.85, "resistivity_times_mean_free_path_along_best_axis_1e-16_ohm_m2": 5.0, "resistivity_times_mean_free_path_along_worst_axis_1e-16_ohm_m2": 6.1}, "structure": {"cell": {"a": 2.702, "b": 4.273, "c": 4.688}, "sites": [["Ru", "1a", 0, 0, 0], ["Ru", "1b", 0, 0.5, 0.3306], ["Ru", "1c", 0.5, 0, 0.4986], ["Rh", "1d", 0.5, 0.5, 0.8317]], "relaxed_in": "r²SCAN", "starting_structure": "a calculated one from the Alexandria database"}, "ground_state": {"method": "r²SCAN", "program": "dft", "energy_above_hull_meV_per_atom": 16, "magnetic_order": "none"}, "notes_on_the_results": {"notes": ["The plasma frequency is 7.85 eV along a, 7.38 along b and 7.28 along c, with a root mean square of 7.51. On their own k-mesh, these sums have 0.86 states per eV and atom at the Fermi level.", "The resistivity times λ is 5.00 × 10⁻¹⁶ Ω m² along a, 5.14 along b and 6.10 along c, with a harmonic mean of 5.37."]}, "run_times": {"this_property": ["r²SCAN single point with band energies, 3 runs (4 atoms, 792 k-points): from 23 s (bands at 236 k-points) to 32 s (bands at 320 k-points) on 4 vCPUs (Intel Xeon), summing to 82 s.", "BoltzTraP2, band interpolation and Boltzmann transport, 2 runs (4 atoms, 8 bands): 11 s (594 irreducible k-points) and 13 s (236 irreducible k-points) on 4 vCPUs (AMD EPYC).", "Together these used 7.1 vCPU-minutes."]}}